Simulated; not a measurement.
{"formula": "BaSm2CuO5", "space_group": "Pnma", "property": "the electronic and static permittivities, Born charges and optical vibrations at Γ", "method": {"name": "the dielectric response, starting from the crystal as relaxed in PBE", "program": "our DFT code", "run_in": "PBE", "as_run": ["Our DFT code calculated the response to a field and the vibrations at Γ by perturbation theory in PBE, for the relaxed crystal, in its magnetic order and averaged over that order's domains."], "by_quantity": ["birefringence: PBE, of the electrons alone, at long wavelengths; in size", "refractive index: PBE, of the electrons alone, at long wavelengths"], "in_general": "Perturbation theory gives the electronic permittivity and, except in most magnets, the Born charges. Where it can't take the ground state's functional, another stands in. Harmonic vibrations give the ions' part. Against measurements, r²SCAN's electronic permittivity was typically 5% off (HSE06's 2%), at worst 31% high or 66% low, and the top frequency 3%. Across 120 crystals, r²SCAN's static permittivity was typically 4% off below 20, and 21% above. Our DFT code gives the electrons' response and force constants. A repeat uses VASP. Our own scripts take slopes where runs give only forces or Berry phases, impose symmetry and sum rules, find the modes, and apply Gonze and Lee's formulas.", "caveats": ["In our tests r²SCAN's ε∞ was 7% above measurement in GaAs, but 29% in Cu₂O, whose band edge has d states.", "Our PAW files hold the 4f electrons of Sm in the core, as those of a trivalent ion, so its 4f moments and levels are left out unless a method treats that shell by name."]}, "notes": ["Our DFT code calculated the response to a field and the vibrations at Γ by perturbation theory in PBE, for the relaxed crystal, in its magnetic order and averaged over that order's domains."], "caution": "Some of these results are doubtful; see the notes after them.", "values": {"electronic_permittivity": 6.6, "static_permittivity": 25.3, "refractive_index": 2.569, "birefringence": 0.517, "lowest_optical_vibration_at_Γ_in_cm⁻¹": 49, "highest_vibration_at_Γ_without_the_longitudinal_shift_in_cm⁻¹": 558, "highest_vibration_at_Γ_with_the_longitudinal_shift_in_cm⁻¹": 560}, "structure": {"cell": {"a": 12.444, "b": 5.793, "c": 7.396}, "sites": [["Ba", "4c", 0.093, 0.25, 0.067], ["Sm", "4c", 0.2131, 0.25, 0.6099], ["Sm", "4c", 0.426, 0.25, 0.8944], ["Cu", "4c", 0.3383, 0.25, 0.2786], ["O", "4c", 0.4037, 0.25, 0.577], ["O", "8d", 0.0684, 0.5099, 0.6639], ["O", "8d", 0.2275, 0.0073, 0.3481]], "relaxed_in": "PBE", "starting_structure": "a measured one from the Crystallography Open Database"}, "notes_on_the_results": {"notes": ["Electronic permittivity ε∞, with the ions held: 7.48 along a, 7.40 along b and 4.92 along c, with a mean of 6.60. Well below the gap and above the vibrations, the mean gives a refractive index of 2.569, and the birefringence is 0.517. In PBE, whose gaps are usually too narrow, the least direct gap is only 0.87 eV, so the index and the figures that follow from it may be too large. In our tests r²SCAN's ε∞ was 7% above measurement in GaAs, but 29% in Cu₂O, whose band edge has d states.", "Born charges in e, as means over directions, with their range over an element's sites: Ba +2.82, Sm +3.78 to +4.25, Cu +1.53, O −2.67 to −2.41.", "Static permittivity, with the ions free and the cell held: 23.3 along a, 27.8 along b and 24.9 along c, with a mean of 25.3. Of the 18.7 that the ions add to the mean, 2.53 comes from the vibration at 72 cm⁻¹ (kinetic energy 77% Ba and 12% Sm), 1.83 from that at 65 cm⁻¹ (53% O and 37% Ba) and 1.78 from that at 183 cm⁻¹ (57% O, 24% Sm and 18% Cu). The lowest vibration that adds 0.1 or more is at 59 cm⁻¹ (87% Ba and 12% Sm), and adds 0.21. The polar vibrations' mean frequency, weighted by what each adds and taken over inverse squares, is 109 cm⁻¹.", "Optical vibrations at Γ, without the longitudinal shift, run from 49 to 558 cm⁻¹, and number 105. The lowest one's kinetic energy is 79% Ba and 16% Sm, and the highest one's 100% O. With the field that a long polar wave brings, the highest frequency in any direction is 560 cm⁻¹."], "on_the_method": {"caveats": ["In PBE, whose gaps are usually too narrow, the least direct gap is only 0.87 eV, so the index and the figures that follow from it may be too large."]}}, "run_times": {"this_calculation": ["Our DFT code, PBE DFPT Γ-point phonons, permittivity and Born charges with their ground state (72 atoms, 32 k-points, 144-point k-mesh for the field's response in a reduced basis, spin-polarised): 12 h on 32 vCPUs (AMD EPYC)."]}}